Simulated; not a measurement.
{"formula": "C9H17NO6", "space_group": "P2_1", "property": "band gap", "method": {"name": "HSE06, without phonons or spin–orbit coupling, but for the values that name the coupling", "program": "dft"}, "notes": ["Coordinates of k are in the reciprocal axes of the conventional cell."], "values": {"band_gap_eV": 6.5, "gap_type": "direct", "valence_top_at": "zone-boundary point k = (0.5, 0, 0)", "conduction_bottom_at": "zone-boundary point k = (0.5, 0, 0)", "least_direct_gap_eV": 6.5, "band_gap_with_spin_orbit_eV": 6.5}, "structure": {"cell": {"a": 4.753, "b": 16.596, "c": 6.528, "beta": 100.17}, "sites": [["C", "2a", -0.0043, 0, 0.2724], ["C", "2a", 0.0178, 0.7551, 0.1664], ["C", "2a", 0.0573, 0.1655, 0.8216], ["C", "2a", 0.1327, 0.9499, 0.6321], ["C", "2a", 0.1987, 0.2051, 0.1763], ["C", "2a", 0.2927, 0.1525, 1.0103], ["C", "2a", 0.2481, 0.9758, 0.4371], ["C", "2a", 0.3817, 0.9345, 0.8086], ["C", "2a", 0.4237, 0.2219, 0.3662], ["H", "2a", 0.0079, 0.1789, 0.2217], ["H", "2a", 0.0471, 0.8136, 0.8837], ["H", "2a", 0.0157, 1.0018, 0.6791], ["H", "2a", 0.0774, 0.2933, 0.7284], ["H", "2a", 0.1276, 0.628, 0.1647], ["H", "2a", 0.1218, 0.1506, 0.6741], ["H", "2a", 0.2319, 0.3979, 0.4794], ["H", "2a", 0.3229, 0.0899, 0.0583], ["H", "2a", 0.2465, 0.7671, 0.1961], ["H", "2a", 0.2765, 0.318, 0.0553], ["H", "2a", 0.2168, 0.4747, 1.0115], ["H", "2a", 0.3376, 0.2575, 0.4811], ["H", "2a", 0.38, 0.9093, 0.2231], ["H", "2a", 0.3805, 0.0296, 0.4763], ["H", "2a", 0.4996, 0.1738, 0.9798], ["H", "2a", 0.395, 0.7548, 0.6746], ["H", "2a", 0.4973, 0.6646, 0.5642], ["O", "2a", 0.0276, 0.4576, 0.8978], ["O", "2a", 0.0444, 0.3815, 0.4025], ["O", "2a", 0.1635, 0.5544, 0.6945], ["O", "2a", 0.3943, 0.8706, 0.9129], ["O", "2a", 0.4158, 0.9127, 0.3743], ["O", "2a", 0.4371, 0.491, 0.1621], ["N", "2a", 0.1015, 0.2805, 0.0537]], "relaxed_in": "r²SCAN+rVV10", "starting_structure": "a measured one from the Crystallography Open Database"}, "ground_state": {"method": "r²SCAN+rVV10", "program": "dft", "energy_above_hull_meV_per_atom": 132, "band_gap_eV": 5.18, "magnetic_order": "none"}, "notes_on_the_results": {"notes": ["Spin–orbit coupling doesn't change the gap in r²SCAN on this structure, and so is taken not to change HSE06's.", "The remaining notes are on the crystal's structure and ground state.", "Its volume ends 7% smaller than in the measured structure from which it began. The calculation leaves out thermal and zero-point expansion."], "on_the_method": {"known_error": "In our tests on 19 crystals other than halides to which it gave over 6 eV, HSE06 missed the measured gap, mostly an edge of absorption, by 0.65 eV on average, and was usually too narrow."}}, "run_times": {"this_property": ["HSE06 single point with band energies (66 atoms, 12 k-points, bands at 7 k-points): 2.0 min on 16 vCPUs (AMD EPYC).", "r²SCAN single point, 2 runs (66 atoms): 13 s (20 k-points) and 24 s (80 k-points) on 16 vCPUs (AMD EPYC).", "r²SCAN single point with band energies, 2 runs (66 atoms, 20 k-points): 28 s (bands at 42 k-points) and 38 s (bands at 61 k-points) on 16 vCPUs (AMD EPYC).", "r²SCAN+SOC single point with band energies (66 atoms, 20 k-points, with a search for the band edges over many further k-points): 2.1 min on 16 vCPUs (AMD EPYC).", "Together these used 93 vCPU-minutes.", "Of these, the runs added for a study of the band edges with spin–orbit coupling (methods run: r²SCAN, r²SCAN+SOC) used 61 vCPU-minutes.", "A calculation may also rest on runs that weren't added for it."]}}